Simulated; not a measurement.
{"formula": "Sc2HfFe9", "space_group": "R-3m", "property": "relaxed structure and formation energy", "method": {"name": "r²SCAN", "program": "dft", "known_error": "On magnetic metals in our tests, it missed measured formation enthalpies by 0.08 eV per atom and volumes by 2% on average. Its competing phases and elements may have used any of our builds. Put on one zero, their energies agreed within 0.13 meV per atom in nine of ten, but about one magnetic run in fifty ended in another state."}, "notes": ["A learned potential took the relaxation's first steps, and DFT finished it. No distortion of lower symmetry was looked for, except any that an order of spins or orbitals brings, so the crystal may be unstable against one.", "The values with spin–orbit coupling rest on a further run, with no atom moved and the spins started along c. All the others leave it out.", "The hull is built from a list of measured and predicted phases of these elements, in the same method. Most of those were relaxed by a learned potential and then loosely by DFT, which in a few left the potential's cell as it was.", "In our tests the cohesive energies of 22 transition metals missed by 0.4 eV per atom on average, and a compound carries its elements' errors in proportion.", "The states at the Fermi level are averaged over about 0.1 eV.", "A label such as Fe1 counts that element's sites, in the structure's order.", "The formation energy is relative to hcp Sc (ferromagnetic in r²SCAN, unlike the real metal; the moments lower that metal by about 40 meV per Sc atom), hcp Hf and ferromagnetic bcc Fe.", "Our list of phases has no other structure of this formula, so none was compared.", "r²SCAN puts the magnetic metals Cr, Fe and Co too low in energy beside many of their compounds, so one that has been made can seem unstable, most of all where that element is among its competing phases. In our tests, the formation energies of CoSb, Co₂P, Zr₂Co, HfCo₂, FeGe, FeSi and Cr₃Si lay about 0.1 to 0.2 eV per atom above measured ones, but those of Pt's alloys with Cr or Fe (CrPt₃, FePt, FePt₃ and Fe₃Pt) lay about as far below.", "r²SCAN can give a metal moments that are too large, or that the real one lacks, and can choose the wrong order."], "values": {"formation_energy_eV_per_atom": -0.098, "energy_above_hull_meV_per_atom": 57, "cohesive_energy_eV_per_atom": 4.8, "band_gap_eV": 0.0, "states_at_fermi_level_per_eV_per_atom": 0.54, "unenhanced_sommerfeld_coefficient_mJ_per_K2_per_mol_of_atoms": 1.26, "density_g_per_cm3": 7.57, "volume_Å3_per_atom": 14.09, "magnetic_order": "ferrimagnetic", "kind_of_order_is_decided_in_this_method": true, "net_moment_μB_per_formula_unit": 18.35, "formation_energy_with_spin_orbit_eV_per_atom": -0.098, "band_gap_with_spin_orbit_eV": 0.0, "states_at_fermi_level_with_spin_orbit_per_eV_per_atom": 0.55, "dimensions_of_bonding": 3, "is_polar": false, "nearest_neighbours_Å": {"Fe–Fe": 2.43, "Hf–Fe": 2.85, "Sc–Fe": 2.87}, "neighbours": {"Sc": "12 Fe (6 at 2.87, 3 at 2.91 and 3 at 2.95 Å), 3 Sc at 3.07 Å and 1 Hf at 3.43 Å", "Hf": "18 Fe (6 at 2.85 and 12 at 3.17 Å) and 2 Sc at 3.43 Å", "Fe1": "6 Fe at 2.47 Å and 6 Sc at 2.91 Å [icosahedron]", "Fe2": "9 Fe (3 at 2.43, 3 at 2.45 and 3 at 2.85 Å) and 3 Hf at 2.85 Å", "Fe3": "7 Fe at 2.43 to 2.48 Å, 3 Sc (2 at 2.87 and 1 at 2.95 Å) and 2 Hf at 3.17 Å [icosahedron]"}, "lowest_mixture_of_other_formulas": [{"formula": "Sc3HfFe8", "space_group": "R3m", "share_of_atoms": 0.5, "formation_energy_eV_per_atom": -0.199, "structure_is_from": "Alexandria"}, {"formula": "ScHfFe4", "space_group": "F-43m", "share_of_atoms": 0.25, "formation_energy_eV_per_atom": -0.223, "structure_is_by_analogy": true}, {"formula": "Fe", "share_of_atoms": 0.25}], "energy_above_that_mixture_meV_per_atom": 57}, "structure": {"cell": {"a": 4.942, "c": 23.974}, "sites": [["Sc", "6c", 0, 0, 0.1431], ["Hf", "3a", 0, 0, 0], ["Fe", "3b", 0, 0, 0.5], ["Fe", "6c", 0, 0, 0.3329], ["Fe", "18h", 0.1663, 0.8337, 0.2507]], "relaxed_in": "r²SCAN", "before_relaxation": {"source": "a calculated one from the Alexandria database", "space_group": "R-3m", "cell": {"a": 4.872, "c": 23.797}, "sites": [["Sc", "6c", 0, 0, 0.1425], ["Hf", "3a", 0, 0, 0], ["Fe", "3b", 0, 0, 0.5], ["Fe", "6c", 0, 0, 0.3332], ["Fe", "18h", 0.1654, 0.8346, 0.25]]}}, "run_times": {"relaxation_and_ground_state": ["The learned potential PET-OMat, first guess at the structure, which DFT may not use (12 atoms): 12 s on 4 vCPUs (AMD EPYC).", "r²SCAN single point, 2 runs (12 atoms, spin-polarised): 56 s (64 k-points) and 98 s (196 k-points, light settings) on 4 vCPUs (Intel Xeon).", "r²SCAN relaxation, 4 runs (spin-polarised): from 10 s (12 atoms, 500 k-points, 4 steps) to 29 s (24 atoms, 128 k-points, 6 steps) on 16 vCPUs (AMD EPYC), summing to 79 s.", "r²SCAN single point, 8 runs (12 atoms, 196 k-points, light settings): from 23 s to 75 s (spin-polarised) on 4 vCPUs (Intel Xeon), summing to 7.3 min.", "r²SCAN single point, 8 runs (spin-polarised): from 6 s (12 atoms, 196 k-points, light settings) to 37 s (24 atoms, 256 k-points) on 16 vCPUs, summing to 2.3 min.", "r²SCAN single point with band energies (12 atoms, 500 k-points, bands at 150 k-points, spin-polarised): 19 s on 16 vCPUs (AMD EPYC).", "r²SCAN single point with density of states (12 atoms, 108 k-points, 864-point k-mesh for the density of states, spin-polarised): 9 s on 16 vCPUs (AMD EPYC).", "r²SCAN+SOC single point with density of states (12 atoms, 108 k-points, 864-point k-mesh for the density of states): 22 s on 16 vCPUs (AMD EPYC).", "Together these used 1.9 vCPU-hours."]}}